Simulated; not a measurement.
{"material": "amorphous Ga₆₇In₁₈Zn₉Al₆ oxide", "nominal_atomic_percent": {"Al": 2.44, "Ga": 27.29, "In": 7.33, "O": 59.27, "Zn": 3.67}, "how_its_cells_were_made": "The learned potential PET-MAD-S 1.6 cooled 6 melts of about 101 atoms (starting temperature 2900 to 3300 K) at 64 to 73 K/ps, with its pressure corrected to DFT's, to 45% of their starting temperature, and then to 300 K in a few ps. VASP, in r²SCAN+rVV10 without spin, then relaxed each glass's atoms and volume at 0 K. Springs kept the hot anions from pairing. So fast a quench leaves more disorder than a real glass has, and the composition may really crystallise or unmix.", "cells": 6, "density": {"method": "The volume that VASP's r²SCAN+rVV10 gave after the learned potential's quench.", "known_error": "It was 4% from the measured density (root mean square) in 45 oxide glasses and dense films.", "g_per_cm3": 5.46}, "thermal_conductivity": {"method": "Calculated by the harmonic theory of Allen and Feldman, in r²SCAN+rVV10 without spin, by our plane-wave PAW DFT code. That relaxed each cell's atoms again at its volume, to 0.003 eV/Å, and found its force constants by perturbation theory, at 500 eV and Γ. They were interpolated to 4×4×4 wavevectors, with the long-ranged forces of the Born charges. A mode's diffusivity sums its couplings to the others by the heat flux, and we gave that sum's delta function a Gaussian's standard deviation of 1.1 meV, which is four spacings of the lower half of the modes. The modes have Bose–Einstein statistics, and the structure is frozen at every temperature. Anharmonicity, the long free paths of sound waves, any electrons' heat and a film's interfaces are left out.", "known_error": "It usually reads low, and it failed its check on films. For about 55 bulk oxide glasses at room temperature, it gave a median 0.8 of the measured value, and 0.65 to 1.1 for eight in ten. About a quarter of those were measured as diffusivities, which we multiplied by our own heat capacities. For 19 oxide and nitride films the median was 0.8 too, but that range was 0.5 to 1.6, and it predicted the changes between one laboratory's films no better than assuming none. In–Zn and In–Ga–Zn oxides read 0.45 to 0.75, and no oxide of Hf or Zr could be checked. Other temperatures are nearly unchecked, and the cold values can be much lower still, as Si₃N₄'s was at 100 K.", "numerical_tests": "In tests on three to fourteen oxide cells each, other k-points, a higher cutoff or HSE06 moved the value at 300 K by under 2%. Twice the atoms moved Al₂O₃'s by 2%, and SiO₂'s by −1 ± 8%. VASP's force constants, with our own sum, agreed within 3% in two cells.", "at_300_k_w_per_m_k": 0.832, "its_standard_error_over_the_cells": 0.02, "by_cell_at_300_k_w_per_m_k": {"1": 0.794, "2": 0.825, "3": 0.849, "4": 0.884, "5": 0.788, "6": 0.854}, "thermal_diffusivity_at_300_k_mm2_per_s": 0.326, "by_temperature_w_per_m_k": {"100 K": 0.459, "150 K": 0.61, "200 K": 0.712, "250 K": 0.783, "300 K": 0.832, "400 K": 0.894, "500 K": 0.928, "600 K": 0.948}}, "minimum_thermal_conductivity": {"method": "Cahill and Pohl's formula, for comparison, with the speeds of sound from Voigt's averages of VASP's r²SCAN+rVV10 elastic constants. For those a learned potential proposed how the ions follow a strain.", "known_error": "For about 75 oxides and nitrides, the value at 300 K was a median 1.0 times the measured one, and 0.7 to 1.6 for eight in ten. Such cells' Young's moduli average about a fifth under the measured ones, so the speeds are probably a tenth low.", "longitudinal_and_transverse_speeds_km_per_s": [5.47, 2.82], "at_300_k_w_per_m_k": 1.0, "at_high_temperature_w_per_m_k": 1.2}, "thermodynamics": {"method": "Our harmonic sums over the same r²SCAN+rVV10 modes of our DFT code, at constant volume.", "known_error": "They weren't checked against measurements. They leave out anharmonicity, expansion, the glass transition and the configurational entropy.", "heat_capacity_j_per_g_k": {"100 K": 0.196, "150 K": 0.292, "200 K": 0.367, "250 K": 0.424, "300 K": 0.467, "400 K": 0.522, "500 K": 0.554, "600 K": 0.573}, "vibrational_entropy_at_300_k_j_per_k_and_mole_of_atoms": 19.7, "zero_point_energy_mev_per_atom": 69.5}, "vibrations": {"method": "Our sums over the same harmonic r²SCAN+rVV10 modes and Allen–Feldman diffusivities of our DFT code, with the cells pooled. A participation ratio is 1 where all atoms share a mode's energy equally.", "known_error": "They weren't checked against measurements. In four cells of various glasses, VASP's wavenumbers agreed within about 5 cm⁻¹ (root mean square). So small a cell describes the lowest band poorly, and overstates a localised mode's participation ratio.", "columns": ["per cent of the modes", "their mean diffusivity in mm²/s", "per cent of the conductivity at 300 K", "their mean participation ratio at Γ", "per cent of the infrared intensity at Γ, by the Born charges of every cell"], "by_wavenumber_per_cm": {"0 to 50": [1.4, 0.977, 5.5, 0.21, 0.1], "50 to 100": [7.2, 0.52, 15.2, 0.27, 0.9], "100 to 150": [10.3, 0.447, 18.3, 0.35, 1.7], "150 to 200": [9.7, 0.402, 15.1, 0.4, 3.0], "200 to 250": [9.0, 0.346, 11.5, 0.42, 5.2], "250 to 300": [8.0, 0.292, 8.3, 0.41, 6.0], "300 to 350": [7.1, 0.245, 5.9, 0.39, 6.5], "350 to 400": [5.6, 0.202, 3.5, 0.32, 7.2], "400 to 450": [4.9, 0.181, 2.6, 0.23, 9.1], "450 to 500": [5.2, 0.2, 2.8, 0.23, 12.9], "500 to 550": [5.4, 0.217, 2.9, 0.24, 13.2], "550 to 600": [5.8, 0.21, 2.8, 0.23, 9.6], "600 to 650": [5.1, 0.206, 2.2, 0.22, 8.1], "650 to 700": [5.1, 0.178, 1.7, 0.19, 6.4], "700 to 750": [4.5, 0.147, 1.1, 0.15, 4.5], "750 to 800": [3.3, 0.103, 0.5, 0.09, 3.0], "800 to 850": [2.1, 0.061, 0.2, 0.05, 2.1], "850 to 900": [0.3, 0.011, 0.0, 0.02, 0.3], "900 to 950": [0.1, 0.015, 0.0, 0.02, 0.1]}}, "dielectric_response": {"method": "Perturbation theory in r²SCAN+rVV10 by our DFT code, on a shifted 2×2×2 mesh, with the ions' part from the harmonic modes at Γ. One soft mode can dominate that part in a cell, so these are medians over every cell.", "known_error": "These weren't themselves checked against measurements. In 356 oxide cells both constants were a median 2% above those of a method in VASP, whose static constant erred by about 25% against measured oxides. That one was 1.6 to 1.8 times too high for five of nine films with much La or Zr, and only 0.4 to 0.6 of the four highest measured constants, those of Nb₂O₅, SrTa₂O₆, LaLuO₃ and a bismuth borate.", "electronic_dielectric_constant": 3.71, "static_dielectric_constant": 12.2, "mean_born_charges_e": {"Al": 2.84, "Ga": 2.94, "In": 3.24, "O": -2.0, "Zn": 2.11}}, "run_times": ["r²SCAN+rVV10 relaxation, perturbation theory with a field and Allen–Feldman sums in our DFT code, 6 runs (98 to 103 atoms): 434 to 1,055 s each on 16 vCPUs (AMD EPYC, Intel Xeon)."]}